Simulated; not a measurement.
{"formula": "Sr2CdBr6", "space_group": "P-3", "property": "refractive index and optical absorption", "method": {"name": "r²SCAN+rVV10 by independent particles, moved to HSE06's gap, without excitons, local fields, phonons or spin–orbit coupling", "program": "dft", "known_error": "In our tests on 54 crystals with direct gaps over 1.2 eV, it missed the refractive index measured below the gap by 3% on average, while Abbe numbers were about a quarter too high, and absorption near the edge was often only half the measured."}, "notes": ["The onsets share the error of HSE06's gap. In our tests on 31 oxides and halides of Zn, Cd, Ga, In, Ge, Sn or Sb, HSE06's gap was nearly always narrower than the measured one, by 0.55 eV on average.", "The remaining notes are on the crystal's structure and ground state.", "The gap of a halide in r²SCAN+rVV10 is typically 25 to 35% too narrow, by our tests."], "caution": "Some of these results are doubtful; see the notes after them.", "structure": {"cell": {"a": 7.63, "c": 5.111}, "sites": [["Sr", "2d", "1/3", "2/3", 0.24], ["Cd", "1a", 0, 0, 0], ["Br", "6g", 0.0877, 0.3656, 0.7513]], "relaxed_in": "r²SCAN+rVV10", "starting_structure": "a calculated one, made by putting other elements into a structure from the Materials Project or the Crystallography Open Database and relaxing it with the learned potential PET-OMat"}, "values": {"refractive_index_at_long_wavelengths": 1.97, "electronic_permittivity": 3.89, "refractive_index_at_589_nm": 2.03, "refractive_index_at_589_nm_by_polarisation": {"across c": 2.05, "along c": 1.98}, "birefringence_at_long_wavelengths": 0.059, "birefringence_at_589_nm": 0.069, "abbe_number": 25, "onset_of_direct_absorption_at_1_per_μm_eV": 4.08, "onset_above_band_gap_eV": 0.19, "onset_of_direct_absorption_at_10_per_μm_eV": 4.5, "direct_absorption_at_589_nm_per_μm": 0, "efficiency_of_an_ideal_solar_cell_0.5_μm_thick_by_direct_absorption_percent": 0.0}, "ground_state": {"method": "r²SCAN+rVV10", "program": "dft", "energy_above_hull_meV_per_atom": 38, "magnetic_order": "none"}, "notes_on_the_results": {"notes": ["Every transition is moved up by 0.63 eV, which makes the least direct gap 3.90 eV, as in HSE06. That is also its band gap.", "The transition across r²SCAN+rVV10's least direct gap, at Γ, is allowed: its Kane energy 2|p|²/m is 1.10 eV, as a mean over polarisations (0.00 across c and 3.3 along c).", "Some polarisation reaches 1 per μm at 3.93 eV, and at 4.13 eV all of them do, a spread of 0.20 eV. By axis, it is first reached at 4.13 eV across c and 3.93 eV along c.", "Up to 11 eV, the mean ε₂, smoothed by 0.1 eV, has peaks of 2.1 at 5.2 eV and 7.5 at 7.6 eV.", "Spin–orbit coupling, which is left out, narrows the least direct gap by 0.13 eV, and may move the onsets by as much.", "The remaining notes are on the crystal's structure and ground state.", "The crystal's relaxation moved far from the starting structure.", "The crystal's strongest bonds, judged by their lengths, formed layers before its relaxation, and now form a three-dimensional network."]}, "run_times": {"this_property": ["HSE06 single point with band energies (9 atoms, 24 k-points, bands at 1 k-point): 28 s on 16 vCPUs (AMD EPYC).", "r²SCAN+rVV10 single point with independent-particle optics (9 atoms, 72 k-points, 97 bands, k·p interpolation between the k-points): 61 s on 4 vCPUs (Intel Xeon).", "r²SCAN+rVV10 single point with independent-particle optics (9 atoms, 72 k-points, 1 k-point for the optics, 30 empty bands): 27 s on 4 vCPUs (Intel Xeon).", "Together these used 13 vCPU-minutes."]}}